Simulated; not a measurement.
{"formula": "K4CeAc3S8", "space_group": "R-3m", "property": "refractive index and optical absorption", "method": {"name": "r²SCAN+rVV10 by independent particles, moved to HSE06's gap, without excitons, local fields, phonons or spin–orbit coupling", "program": "dft", "known_error": "We have no test on magnets, and in our tests on 54 other crystals with direct gaps over 1.2 eV, it missed the refractive index measured below the gap by 3% on average."}, "notes": ["Spin–orbit coupling, which is left out, splits a partly filled f shell, and may change the gap and this spectrum markedly.", "The onsets share the error of HSE06's gap. We have no test on such magnets, and in our tests on 44 magnetic insulators of 3d metals HSE06 missed the measured gap by 0.7 eV on average.", "Coordinates of k are in the reciprocal axes of the conventional cell.", "The remaining notes are on the crystal's structure and ground state.", "r²SCAN leaves the 4f electron of trivalent Ce at the Fermi level, which can make an insulator a metal. A partly filled 4f shell has several states in r²SCAN, and a calculation can end in one that is up to 0.1 eV per atom above the lowest.", "r²SCAN+rVV10 can choose the wrong magnetic order, or give one to a crystal that really has none."], "caution": "Some of these results are doubtful; see the notes after them.", "structure": {"cell": {"a": 8.728, "c": 21.837}, "sites": [["K", "3a", 0, 0, 0], ["K", "9e", 0.5, 0, 0], ["Ce", "3b", 0, 0, 0.5], ["Ac", "9d", 0.5, 0, 0.5], ["S", "6c", 0, 0, 0.24], ["S", "18h", 0.1622, 0.8378, 0.5716]], "relaxed_in": "r²SCAN+rVV10", "starting_structure": "a calculated one from the Alexandria database"}, "values": {"refractive_index_at_long_wavelengths": 1.94, "electronic_permittivity": 3.78, "refractive_index_at_589_nm": 1.99, "refractive_index_at_589_nm_by_polarisation": {"across c": 2.02, "along c": 1.93}, "birefringence_at_long_wavelengths": 0.081, "birefringence_at_589_nm": 0.09, "abbe_number": 31, "onset_of_direct_absorption_at_1_per_μm_eV": 5.35, "onset_above_band_gap_eV": 2.05, "onset_of_direct_absorption_at_10_per_μm_eV": 5.49, "direct_absorption_at_589_nm_per_μm": 0, "efficiency_of_an_ideal_solar_cell_0.5_μm_thick_by_direct_absorption_percent": 0.4}, "ground_state": {"method": "r²SCAN+rVV10", "program": "dft", "energy_above_hull_meV_per_atom": 5, "magnetic_order": "ferromagnetic", "kind_of_order_is_decided_in_this_method": false}, "notes_on_the_results": {"notes": ["Every transition is moved up by 2.24 eV, which makes the least direct gap 3.30 eV, as in HSE06. That is also its band gap. The calculated cell is nearly 4 copies of a smaller one, whose bands it folds together, so the least direct gap here may be an indirect gap of that smaller cell.", "The transition across r²SCAN+rVV10's least direct gap, at the zone-boundary point k = (0.5, 0, 0.5) in this cell's folded zone, is forbidden or nearly so: its Kane energy 2|p|²/m is under 0.01 eV. The first transition at that point whose mean Kane energy is 1 eV or more lies 2.97 eV higher.", "Direct absorption that is under 1 per μm, but can still matter in a thick piece, begins at the least direct gap of 3.30 eV.", "The polarisations' onsets lie close together: their spread, from where one reaches 1 per μm to where all do, is 0.03 eV.", "Up to 10 eV, the mean ε₂, smoothed by 0.1 eV, has peaks of 4.1 at 6.6 eV and 7.5 at 9.0 eV.", "The shift exceeds the gap that it corrects, so the strength of the absorption near the edge is uncertain. Where that absorption is strong, the index is uncertain too, even at long wavelengths. In a magnet one shift for all transitions is crude, and those within an ion's own shell, which colour many such crystals, are missing. r²SCAN+rVV10 misplaces the f levels of Ce, so the transitions from or to them are unreliable.", "The remaining notes are on the crystal's structure and ground state.", "The magnetic order is undecided, since the lowest states are too close to rank with confidence. The spins lie 8.7 Å or more apart and hardly couple, so they would be paramagnetic at all but the lowest temperatures.", "Beside the open 4f shell of trivalent Ce, the gap in r²SCAN+rVV10 usually opens at the 4f levels, and one of this size was typically a third of HSE06's in our tests."]}, "run_times": {"this_property": ["HSE06 single point with band energies (16 atoms, 16 k-points, bands at 2 k-points, spin-polarised): 3.1 min on 32 vCPUs (Intel Xeon).", "r²SCAN+rVV10 single point with independent-particle optics, 2 runs (16 atoms, 108 k-points, spin-polarised): 83 s (1 k-point for the optics, 74 empty bands) and 12 min (133 empty bands, k·p interpolation between the k-points) on 16 vCPUs.", "Together these used 5.3 vCPU-hours."]}}